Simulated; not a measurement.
{"formula": "Sc2CoNi", "space_group": "P4/mmm", "property": "Bader charges", "method": {"name": "r²SCAN, with Bader's analysis of the density", "program": "our DFT code", "known_error": "In our tests on over 100 crystals, our DFT code's and VASP's mean charges of an element differed by 0.01 e in the median, and by about 0.3 e at most, in perchlorates, where our DFT code's match a calculation with all the electrons."}, "notes": ["A Bader charge is not an oxidation state: in a salt it's usually smaller, and in an alloy it also counts how the atoms share the space.", "Our own script averages the atoms' charges, and gives any maximum of the density on a bond between two like atoms of a non-metal or metalloid to those atoms.", "Electrons between the atoms, as in an electride, count as an atom's unless the density has a maximum there.", "The remaining notes are on the crystal's structure and ground state.", "r²SCAN can give a metal moments that are too large, or that the real one lacks, and can choose the wrong order."], "values": {"mean_charges_e": {"Sc": 1.46, "Co": -1.45, "Ni": -1.46}, "mean_basin_volumes_Å3": {"Sc": 10.8, "Co": 20.3, "Ni": 20.5}}, "structure": {"cell": {"a": 3.158, "c": 6.25}, "sites": [["Sc", "2g", 0, 0, 0.2473], ["Co", "1c", 0.5, 0.5, 0], ["Ni", "1d", 0.5, 0.5, 0.5]], "relaxed_in": "r²SCAN", "starting_structure": "a calculated one from the Alexandria database"}, "ground_state": {"method": "r²SCAN", "program": "our DFT code", "energy_above_hull_meV_per_atom": 0, "magnetic_order": "ferromagnetic"}, "run_times": {"this_property": ["Our DFT code, r²SCAN single point with Bader charges (4 atoms, 3,388 k-points, spin-polarised): 77 s on 4 vCPUs (AMD EPYC)."]}}